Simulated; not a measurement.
{"material": "amorphous Si₉₂Zr₈ oxynitride with 17% N", "nominal_atomic_percent": {"N": 11.02, "O": 53.81, "Si": 32.36, "Zr": 2.81}, "how_its_cells_were_made": "The learned potential PET-MAD-S 1.6 cooled 6 melts of about 100 atoms (starting temperature 4100 to 4500 K) at 89 to 99 K/ps, with its pressure corrected to DFT's, to 45% of their starting temperature, and then to 300 K in a few ps. VASP, in r²SCAN+rVV10 without spin, then relaxed each glass's atoms and volume at 0 K. Springs kept the hot anions from pairing. So fast a quench leaves more disorder than a real glass has, and the composition may really crystallise or unmix.", "cells": 6, "density": {"method": "The volume that VASP's r²SCAN+rVV10 gave after the learned potential's quench.", "known_error": "It was 4% from the measured density (root mean square) in 45 oxide glasses and dense films.", "g_per_cm3": 2.74}, "thermal_conductivity": {"method": "Calculated by the harmonic theory of Allen and Feldman, in r²SCAN+rVV10 without spin, by our plane-wave PAW DFT code. That relaxed each cell's atoms again at its volume, to 0.003 eV/Å, and found its force constants by perturbation theory, at 500 eV and Γ. They were interpolated to 4×4×4 wavevectors, with the long-ranged forces of the Born charges. A mode's diffusivity sums its couplings to the others by the heat flux, and we gave that sum's delta function a Gaussian's standard deviation of 1.5 to 1.6 meV, which is four spacings of the lower half of the modes. The modes have Bose–Einstein statistics, and the structure is frozen at every temperature. Anharmonicity, the long free paths of sound waves, any electrons' heat and a film's interfaces are left out.", "known_error": "It usually reads low, and it failed its check on films. For about 55 bulk oxide glasses at room temperature, it gave a median 0.8 of the measured value, and 0.65 to 1.1 for eight in ten. About a quarter of those were measured as diffusivities, which we multiplied by our own heat capacities. For 19 oxide and nitride films the median was 0.8 too, but that range was 0.5 to 1.6, and it predicted the changes between one laboratory's films no better than assuming none. In–Zn and In–Ga–Zn oxides read 0.45 to 0.75, and no oxide of Hf or Zr could be checked. Other temperatures are nearly unchecked, and the cold values can be much lower still, as Si₃N₄'s was at 100 K.", "numerical_tests": "In tests on three to fourteen oxide cells each, other k-points, a higher cutoff or HSE06 moved the value at 300 K by under 2%. Twice the atoms moved Al₂O₃'s by 2%, and SiO₂'s by −1 ± 8%. VASP's force constants, with our own sum, agreed within 3% in two cells.", "at_300_k_w_per_m_k": 0.933, "its_standard_error_over_the_cells": 0.03, "by_cell_at_300_k_w_per_m_k": {"1": 0.821, "2": 0.996, "3": 0.899, "4": 0.949, "5": 1.02, "6": 0.909}, "thermal_diffusivity_at_300_k_mm2_per_s": 0.501, "by_temperature_w_per_m_k": {"100 K": 0.429, "150 K": 0.619, "200 K": 0.755, "250 K": 0.856, "300 K": 0.933, "400 K": 1.04, "500 K": 1.11, "600 K": 1.15}}, "minimum_thermal_conductivity": {"method": "Cahill and Pohl's formula, for comparison, with the speeds of sound from Voigt's averages of VASP's r²SCAN+rVV10 elastic constants. For those a learned potential proposed how the ions follow a strain.", "known_error": "For about 75 oxides and nitrides, the value at 300 K was a median 1.0 times the measured one, and 0.7 to 1.6 for eight in ten. Such cells' Young's moduli average about a fifth under the measured ones, so the speeds are probably a tenth low.", "longitudinal_and_transverse_speeds_km_per_s": [6.65, 3.87], "at_300_k_w_per_m_k": 1.2, "at_high_temperature_w_per_m_k": 1.4}, "thermodynamics": {"method": "Our harmonic sums over the same r²SCAN+rVV10 modes of our DFT code, at constant volume.", "known_error": "They weren't checked against measurements. They leave out anharmonicity, expansion, the glass transition and the configurational entropy.", "heat_capacity_j_per_g_k": {"100 K": 0.225, "150 K": 0.367, "200 K": 0.489, "250 K": 0.592, "300 K": 0.679, "400 K": 0.81, "500 K": 0.899, "600 K": 0.959}, "vibrational_entropy_at_300_k_j_per_k_and_mole_of_atoms": 13.3, "zero_point_energy_mev_per_atom": 103.0}, "vibrations": {"method": "Our sums over the same harmonic r²SCAN+rVV10 modes and Allen–Feldman diffusivities of our DFT code, with the cells pooled. A participation ratio is 1 where all atoms share a mode's energy equally.", "known_error": "They weren't checked against measurements. In four cells of various glasses, VASP's wavenumbers agreed within about 5 cm⁻¹ (root mean square). So small a cell describes the lowest band poorly, and overstates a localised mode's participation ratio.", "columns": ["per cent of the modes", "their mean diffusivity in mm²/s", "per cent of the conductivity at 300 K", "their mean participation ratio at Γ", "per cent of the infrared intensity at Γ, by the Born charges of every cell"], "by_wavenumber_per_cm": {"0 to 100": [4.4, 0.962, 14.2, 0.37, 0.1], "100 to 200": [11.2, 0.727, 26.3, 0.45, 0.6], "200 to 300": [12.5, 0.571, 21.3, 0.47, 1.3], "300 to 400": [13.2, 0.466, 16.5, 0.47, 4.4], "400 to 500": [11.5, 0.35, 9.4, 0.46, 9.1], "500 to 600": [7.0, 0.287, 3.9, 0.36, 4.8], "600 to 700": [5.6, 0.298, 2.6, 0.32, 3.9], "700 to 800": [6.8, 0.268, 2.3, 0.3, 6.8], "800 to 900": [6.5, 0.158, 1.0, 0.21, 11.5], "900 to 1000": [6.6, 0.153, 0.7, 0.15, 23.3], "1000 to 1100": [7.4, 0.221, 0.9, 0.21, 22.5], "1100 to 1200": [5.6, 0.276, 0.7, 0.17, 8.9], "1200 to 1300": [1.6, 0.195, 0.1, 0.07, 2.3], "1300 to 1400": [0.1, 0.097, 0.0, 0.02, 0.3], "1400 to 1500": [0.1, 0.023, 0.0, 0.02, 0.2]}}, "dielectric_response": {"method": "Perturbation theory in r²SCAN+rVV10 by our DFT code, on a shifted 2×2×2 mesh, with the ions' part from the harmonic modes at Γ. One soft mode can dominate that part in a cell, so these are medians over every cell.", "known_error": "These weren't themselves checked against measurements. In 356 oxide cells both constants were a median 2% above those of a method in VASP, whose static constant erred by about 25% against measured oxides. That one was 1.6 to 1.8 times too high for five of nine films with much La or Zr, and only 0.4 to 0.6 of the four highest measured constants, those of Nb₂O₅, SrTa₂O₆, LaLuO₃ and a bismuth borate.", "electronic_dielectric_constant": 2.71, "static_dielectric_constant": 5.71, "mean_born_charges_e": {"N": -2.09, "O": -1.77, "Si": 3.3, "Zr": 4.26}}, "run_times": ["r²SCAN+rVV10 relaxation, perturbation theory with a field and Allen–Feldman sums in our DFT code, 6 runs (97 to 105 atoms): 327 to 486 s each on 16 vCPUs (AMD EPYC)."]}